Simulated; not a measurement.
{"material": "amorphous Si₂₃Ge₂₂S₅₅", "family": "infrared chalcogenide glasses", "design": {"base": "S", "second": "Si", "second_percent": 23, "third": "Ge", "third_percent": 22, "fourth": null, "fourth_percent": 0}, "nominal_atomic_percent": {"Ge": 22.0, "S": 55.0, "Si": 23.0}, "method": "A learned potential (a NEP) cooled 6 melts of about 100 atoms (starting temperature 1200 K) at 0.7 K/ps, under 0.3 GPa, and another, PET-MAD, annealed them. r²SCAN+rVV10 then relaxed each glass's atoms and volume at 0 K. The melts were cooled under a load, which was chosen to bring six trial glasses near their measured densities. So fast a quench leaves more disorder than a real glass has, and the composition may really crystallise or unmix. The cells were relaxed in r²SCAN+rVV10 at one k-point, without spin, first by VASP and then more tightly by our DFT code, which moved a cell's atoms by up to 0.44 Å. The density, the neighbours, the spectrum and HSE06's levels are our DFT code's, of the cells as it left them. The moduli, the formation energy and any dielectric constant are VASP's, of the cells as VASP had left them. A cell counts as relaxed if no force is over 0.15 eV/Å. A learned potential proposes how the ions follow a strain or a field, and directions in which it slides are pinned. That can leave one cell's modulus a fifth too high. The moduli are Voigt's averages, an upper bound. Neighbours are counted within 0.4 Å of the sum of their covalent radii but not across four-membered rings, and their means are over the atoms. The mean bond length averages each kind of bond's median. The formation energy is from the elements' crystals and molecules, whose runs had their own cutoff and k-meshes, with no correction. The electrons' responses are plain r²SCAN's. The spectrum is our DFT code's, of independent electrons on a 2×2×2 mesh, with the empty bands raised by HSE06's shift. Tauc's line is fitted where α is 100,000 to 400,000 per cm. The index is at 1550 nm, from that spectrum alone. The index leaves out the defects' absorption, below the Tauc gap or under 0.25 eV in r²SCAN. From that cut up to the foot of the range of Tauc's fit, or to 0.2 eV above the cut if that is higher, ε₂ is capped by a curve of Tauc's form, (1 − cut/E)², which is scaled to meet the spectrum there, so that ε₂ falls to zero with no step. That shape is a choice. The index's standard error holds the cut and the cap still. A nearly gapless cell's index can be a fifth from the others'.", "check_against_measurements": {"summary": "Against measurements on chalcogenide films and glasses, this method's mean error, and its root-mean-square error in a change, were: density 3% low and 4% (32 cases, and 1 with no value); Young's modulus 14% low and 20% (32 cases); index 7% high and 11% (18 cases); dielectric constant κ 4% high and 24% (8 cases, and 2 with no value); Tauc gap 22% low and 29% (27 cases). Over amorphous materials of all sorts, they were 1% high and 2% for 50 bond lengths, and 1% high and 13% for 53 coordination numbers. Between like materials the Tauc gap did no better than predicting no change. There were too few cases to judge dielectric constant κ. No formation energy or thermal conductivity was compared. The check didn't have the cap on the spectrum, or our DFT code's relaxation, spectra and levels, so the errors with those are untested.", "properties": {"density": {"bar": "met", "least_change_taken_as_resolved": "10%"}, "Young's modulus": {"bar": "missed, with an error in a change of 20%, against a bar of 13% and 44% for predicting no change", "least_change_taken_as_resolved": "22%"}, "refractive index": {"bar": "missed, with an error in a change of 11%, against a bar of 3.5% and 22% for predicting no change", "least_change_taken_as_resolved": "13%"}, "mean bond length": {"bar": "missed, with an error in a change of 2.7% among films, against a bar of 2% and 22% for predicting no change", "least_change_taken_as_resolved": "4%"}, "mean coordination number": {"bar": "missed, with an error in a change of 13% (15% among films), against a bar of 10% and 69% for predicting no change", "least_change_taken_as_resolved": "17%"}}, "failed": {"Tauc gap, between like materials": "an error in a change of 29%, against a bar of 9% and 24% for predicting no change"}}, "density_g_per_cm3": {"mean": 2.545, "standard_error": 0.035, "cells": 6}, "youngs_modulus_gpa": null, "refractive_index": {"mean": 2.353, "standard_error": 0.026, "cells": 6}, "tauc_gap_ev": {"mean": 1.528, "standard_error": 0.088, "cells": 6}, "mean_coordination": {"mean": 2.85, "standard_error": 0.011, "cells": 6}, "mean_bond_length_angstrom": {"mean": 2.249, "standard_error": 0.004, "cells": 6}, "formation_energy_ev_per_atom": {"mean": -0.407, "standard_error": 0.004, "cells": 6}, "reuss_lower_bound_on_youngs_modulus_gpa": null, "neighbours": {"Ge": {"Ge": {"number": 1.939, "median_distance_angstrom": 2.513}, "S": {"number": 1.364, "median_distance_angstrom": 2.346}, "Si": {"number": 0.205, "median_distance_angstrom": 2.426}}, "S": {"Ge": {"number": 0.545, "median_distance_angstrom": 2.346}, "Si": {"number": 1.561, "median_distance_angstrom": 2.14}}, "Si": {"Ge": {"number": 0.196, "median_distance_angstrom": 2.426}, "S": {"number": 3.732, "median_distance_angstrom": 2.14}, "Si": {"number": 0.072, "median_distance_angstrom": 2.38}}}, "spectrum": {"note": "Near and below the gap it includes the defect states that so fast a quench leaves. There one cell's transition can dominate, and so coarse a mesh can exaggerate it. Points that those lowest transitions dominate are left out.", "photon_energy_ev": [1.0, 1.5, 2.0, 2.5, 3.0, 3.5, 4.0, 4.5], "epsilon_2": [0.287, 1.113, 1.153, 1.94, 2.644, 3.321, 4.108, 4.856]}, "each_cells_hse06_gap_between_levels_at_gamma_ev": [0.487, 1.143, 1.183, 0.875, 1.2, 1.636], "hse06_shift_of_the_spectrum_ev": 0.425, "each_cells_refractive_index": [2.345, 2.407, 2.292, 2.442, 2.35, 2.277], "notes_on_the_results": {"why_null": "Values of youngs_modulus_gpa and reuss_lower_bound_on_youngs_modulus_gpa that aren't known to be sound are left out.", "remarks": ["Cell 1 gave no response to a field. As VASP had left it, its Born charges missed their sum rule by over 0.1 e an atom, as a stalled run's can, and it is left out.", "Cell 2 gave no ions' response. The learned potential, which proposes the ions' moves, kept sliding into other minima.", "Cell 4 gave no response to a field. As VASP had left it, its ε∞ was very uneven or far too large, as a level in the gap can make it, and is left out.", "HSE06's highest filled and lowest empty levels at Γ may be a defect's.", "HSE06's shift is how much further apart it puts the six levels on each side of the gap, on average, than r²SCAN does.", "Tauc's line is fitted to the cells' mean r²SCAN spectrum of independent electrons, raised by HSE06's shift, where α is 100,000 to 400,000 cm⁻¹.", "The cells that have a spectrum have a mean density of 2.545 g/cm³.", "The index depends on the place and the shape of its cut. With a linear ramp from 0.2 eV below the cut to 0.2 eV above it, in place of the cap, it would be 2.402."]}, "run_times": ["melt and quench on a learned NEP in LAMMPS, and an anneal on PET-MAD-S 1.6, 6 runs (100 atoms): 1,039 to 1,468 s each on 4 vCPUs (AMD EPYC).", "r²SCAN+rVV10 relaxation in our DFT code, 6 runs (100 atoms): 39 to 96 s each on 8 vCPUs (AMD EPYC).", "r²SCAN optical spectrum and HSE06 levels in our DFT code, 6 runs (100 atoms): 50 to 95 s each on 16 vCPUs (AMD EPYC, Intel Xeon)."]}